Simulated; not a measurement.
{"formula": "PtCr2O6", "space_group": "Pnnm", "property": "phonon spectrum", "method": {"name": "harmonic phonons by finite displacements in r²SCAN+U", "program": "The DFT code for the forces and phonopy 4.13 for the interpolation, with our own scripts for the force constants and sums", "known_error": "In our tests on crystals that r²SCAN makes magnetic metals, the highest optical frequency at Γ, without any longitudinal shift, was typically 4% from the measured one and at worst 19% (12 crystals), but it gave a stable ferromagnet (hcp Co) a large imaginary mode in two programs."}, "notes": ["The force constants are from frozen waves at 8 distinct wavevectors, on a superlattice that is at least 8 Å across.", "The electrons are smeared by 0.15 eV, which weakens any anomaly that comes from the Fermi surface.", "On a superlattice under 10 Å across the displacements may be off by 5% or more, since it has few of the long waves on which they rest.", "The sums over the modes are given whether or not the crystal survives to each temperature, and leave out anharmonicity, thermal expansion, the electrons' part and the spins' part.", "The k-points can move a metal's low modes far: in our tests a denser mesh raised one by half in one metal, and made a large imaginary one real in another.", "An instability that the Fermi surface causes between the calculated wavevectors could be missed, as could a weak one to a uniform strain.", "The Debye temperature is that of a Debye spectrum with the same mean frequency, and can lie far from the usual one, which rests on the sound waves.", "The dispersion's lines are in the reciprocal axes of the conventional cell, and run from Γ up to the wave that doubles the primitive cell. A point with * is interpolated, which is least sure for the lowest branches, and can make a real mode imaginary. On a superlattice under 10 Å across, a low mode with * can be off by half or more, as one was in our test of HfVGe.", "Wavevectors q are in the reciprocal axes of the conventional cell.", "The values leave out spin–orbit coupling.", "The remaining notes are on the crystal's structure and ground state.", "r²SCAN+U can choose the wrong magnetic order, or give one to a crystal that really has none."], "caution": "Some of these results are doubtful; see the notes after them.", "values": {"has_imaginary_modes": false, "highest_frequency_cm-1": 675, "optical_frequencies_at_gamma_cm-1": [133, 135, 137, 180, 202, 226, 263, 266, 276, 282, 288, 303, 312, 318, 324, 324, 338, 339, 344, 360, 376, 396, 396, 415, 418, 438, 456, 471, 482, 487, 501, 515, 515, 521, 525, 530, 542, 554, 558, 583, 594, 596, 597, 612, 623, 631, 640, 645, 654, 660, 670], "frequencies_at_zone_boundary_cm-1": {"q = (0, 0, 1/2)": [67, 67, 81, 81, 135, 135, 199, 199, 247, 247, 254, 254, 277, 277, 314, 314, 329, 329, 330, 330, 345, 345, 357, 357, 390, 390, 407, 407, 474, 474, 478, 478, 492, 492, 520, 520, 523, 523, 527, 527, 561, 561, 590, 590, 596, 596, 622, 622, 637, 637, 641, 641, 667, 667], "q = (1/2, 0, 1/2)": [81, 81, 107, 107, 156, 156, 223, 223, 247, 247, 268, 268, 272, 272, 292, 292, 296, 296, 306, 306, 361, 361, 391, 391, 393, 393, 437, 437, 446, 446, 478, 478, 499, 499, 518, 518, 528, 528, 534, 534, 548, 548, 600, 600, 609, 609, 642, 642, 642, 642, 648, 648, 670, 670], "q = (0, 1/2, 0)": [103, 103, 119, 119, 171, 171, 194, 194, 234, 234, 235, 235, 247, 247, 290, 290, 332, 332, 336, 336, 345, 345, 373, 373, 378, 378, 418, 418, 462, 462, 480, 480, 493, 493, 520, 520, 534, 534, 538, 538, 557, 557, 591, 591, 612, 612, 613, 613, 626, 626, 647, 647, 674, 674], "q = (1/2, 0, 0)": [107, 107, 118, 118, 129, 129, 221, 221, 249, 249, 251, 251, 286, 286, 287, 287, 308, 308, 313, 313, 356, 356, 376, 376, 404, 404, 440, 440, 444, 444, 489, 489, 502, 502, 514, 514, 528, 528, 528, 528, 568, 568, 602, 602, 605, 605, 621, 621, 636, 636, 641, 641, 673, 673], "q = (0, 1/2, 1/2)": [109, 109, 134, 134, 174, 174, 186, 186, 210, 210, 254, 254, 273, 273, 277, 277, 300, 300, 346, 346, 350, 350, 376, 376, 382, 382, 411, 411, 475, 475, 487, 487, 490, 490, 509, 509, 534, 534, 543, 543, 556, 556, 598, 598, 605, 605, 621, 621, 621, 621, 645, 645, 675, 675], "q = (1/2, 1/2, 1/2)": [115, 115, 135, 135, 172, 172, 192, 192, 194, 194, 215, 215, 277, 277, 294, 294, 321, 321, 335, 335, 350, 350, 382, 382, 397, 397, 421, 421, 477, 477, 477, 477, 514, 514, 515, 515, 531, 531, 538, 538, 547, 547, 604, 604, 617, 617, 618, 618, 636, 636, 645, 645, 668, 668], "q = (1/2, 1/2, 0)": [127, 127, 131, 131, 174, 174, 181, 181, 194, 194, 210, 210, 289, 289, 311, 311, 311, 311, 326, 326, 360, 360, 368, 368, 401, 401, 417, 417, 477, 477, 489, 489, 518, 518, 525, 525, 526, 526, 537, 537, 550, 550, 607, 607, 608, 608, 611, 611, 635, 635, 636, 636, 667, 667]}, "dispersion_cm-1": {"(ζ, 0, 0)": {"ζ = 0": [0, 0, 0, 133, 135, 137, 180, 202, 226, 263, 266, 276, 282, 288, 303, 312, 318, 324, 324, 338, 339, 344, 360, 376, 395, 396, 415, 418, 438, 456, 471, 482, 487, 501, 515, 515, 521, 525, 530, 542, 554, 558, 583, 594, 596, 597, 613, 623, 631, 640, 645, 654, 660, 670], "ζ = 1/4*": [58, 64, 84, 130, 136, 145, 197, 217, 227, 237, 258, 271, 287, 287, 301, 306, 314, 315, 320, 325, 342, 346, 369, 393, 393, 394, 429, 432, 439, 449, 473, 496, 496, 506, 508, 513, 523, 526, 530, 538, 559, 560, 593, 599, 606, 611, 612, 612, 640, 642, 645, 652, 658, 664], "ζ = 1/2": [107, 107, 118, 118, 129, 129, 221, 221, 249, 249, 251, 251, 286, 286, 287, 287, 308, 308, 313, 313, 356, 356, 376, 376, 404, 404, 440, 440, 444, 444, 489, 489, 502, 502, 514, 514, 528, 528, 528, 528, 568, 568, 602, 602, 605, 605, 621, 621, 636, 636, 641, 641, 673, 673]}, "(0, ζ, 0)": {"ζ = 0": [0, 0, 0, 133, 135, 137, 180, 202, 226, 263, 266, 276, 282, 288, 303, 312, 318, 324, 324, 338, 339, 344, 360, 376, 395, 396, 415, 418, 438, 456, 471, 482, 487, 501, 515, 515, 521, 525, 530, 542, 554, 558, 583, 594, 596, 597, 613, 623, 631, 640, 645, 654, 660, 670], "ζ = 1/4*": [54, 63, 116, 130, 151, 153, 163, 206, 228, 238, 246, 276, 281, 288, 289, 292, 294, 318, 333, 343, 354, 357, 357, 373, 388, 390, 409, 433, 450, 450, 473, 485, 485, 503, 512, 519, 524, 537, 537, 548, 549, 550, 585, 593, 599, 608, 612, 619, 628, 634, 644, 656, 666, 674], "ζ = 1/2": [103, 103, 119, 119, 171, 171, 194, 194, 234, 234, 235, 235, 247, 247, 290, 290, 332, 332, 336, 336, 345, 345, 373, 373, 378, 378, 418, 418, 462, 462, 480, 480, 493, 493, 520, 520, 534, 534, 538, 538, 557, 557, 591, 591, 612, 612, 613, 613, 626, 626, 647, 647, 674, 674]}, "(0, 0, ζ)": {"ζ = 0": [0, 0, 0, 133, 135, 137, 180, 202, 226, 263, 266, 276, 282, 288, 303, 312, 318, 324, 324, 338, 339, 344, 360, 376, 395, 396, 415, 418, 438, 456, 471, 482, 487, 501, 515, 515, 521, 525, 530, 542, 554, 558, 583, 594, 596, 597, 613, 623, 631, 640, 645, 654, 660, 670], "ζ = 1/4*": [34, 40, 73, 100, 117, 169, 173, 216, 223, 250, 261, 272, 274, 287, 303, 321, 323, 325, 326, 337, 337, 346, 356, 370, 392, 393, 404, 415, 459, 460, 475, 487, 489, 493, 516, 516, 522, 527, 528, 536, 557, 559, 586, 594, 595, 597, 617, 624, 632, 640, 643, 647, 664, 669], "ζ = 1/2": [67, 67, 81, 81, 135, 135, 199, 199, 247, 247, 254, 254, 277, 277, 314, 314, 329, 329, 330, 330, 345, 345, 357, 357, 390, 390, 407, 407, 474, 474, 478, 478, 492, 492, 520, 520, 523, 523, 527, 527, 561, 561, 590, 590, 596, 596, 622, 622, 637, 637, 641, 641, 667, 667]}}, "density_of_states": {"bin_width_cm-1": 40, "percent_of_modes": [0, 1, 4, 5, 3, 6, 6, 9, 7, 7, 4, 5, 8, 12, 3, 11, 8]}, "mean_frequency_cm-1": 413, "mean_frequency_by_element_cm-1": {"Pt": 203, "Cr": 308, "O": 482}, "debye_temperature_of_the_mean_frequency_K": 792, "widest_gap_cm-1": 15, "branch_groups": [{"branches": 42, "range_cm-1": [0, 568], "kinetic_energy_percent": {"O": 59, "Cr": 28, "Pt": 13}}, {"branches": 12, "range_cm-1": [583, 675], "kinetic_energy_percent": {"O": 94}}], "zero_point_energy_meV_per_atom": 76.7, "vibrational_free_energy_meV_per_atom": {"50 K": 77, "100 K": 76, "200 K": 70, "298 K": 58, "600 K": -13, "1000 K": -161}, "vibrational_entropy_J_per_K_mol_atoms": {"50 K": 0.6, "100 K": 2.6, "200 K": 8.7, "298 K": 14.9, "600 K": 29.3, "1000 K": 41.3}, "isochoric_heat_capacity_J_per_K_mol_atoms": {"50 K": 1.4, "100 K": 5.1, "200 K": 13.0, "298 K": 17.8, "600 K": 22.7, "1000 K": 24.1}, "isochoric_specific_heat_at_298_K_J_per_g_K": 0.405, "mean_on_site_force_constant_N_per_m": {"Pt": 723, "Cr": 332, "O": 238}, "rms_displacement_along_one_axis_at_298_K_Å": {"Pt": 0.05, "Cr": 0.057, "O": 0.068}, "rms_displacement_along_one_axis_at_0_K_Å": {"Pt": 0.025, "Cr": 0.036, "O": 0.051}, "rms_displacement_by_axis_at_298_K_Å": {"Pt": {"a": 0.057, "b": 0.044, "c": 0.049}, "Cr": {"a": 0.061, "b": 0.054, "c": 0.055}, "O": {"a": 0.073, "b": 0.064, "c": 0.068}}}, "structure": {"cell": {"a": 4.461, "b": 5.151, "c": 8.176}, "sites": [["Pt", "2a", 0, 0, 0], ["Cr", "4f", 0, 0.5, 0.1859], ["O", "4g", 0.2011, 0.3438, 0], ["O", "8h", 0.2366, 0.8254, 0.1724]], "relaxed_in": "r²SCAN+U (U = 1 eV on Cr)", "starting_structure": "a calculated one from the Alexandria database"}, "ground_state": {"method": "r²SCAN+U", "program": "dft", "energy_above_hull_meV_per_atom": 63, "magnetic_order": "ferromagnetic"}, "notes_on_the_results": {"notes": ["The zone's boundary is listed only where a wave doubles the cell. The softest mode there has 48% of its kinetic energy on Pt, 26% on Cr and 25% on O, and moves the atoms mostly along a. O moves furthest.", "It's calculated as a metal, without LO–TO splitting, so if the real crystal has a gap, the top of each band of modes may be too low.", "The forces are those of its calculated ferromagnetic order at 0 K.", "The remaining notes are on the crystal's structure and ground state.", "The gap depends on the magnetic order: on the k-points of the final runs in r²SCAN+U, an order with opposed spins at +18.1 meV per Cr has a gap of about 0.6 eV, where the given order has none.", "The crystal comes out as a metal with its U, which suits insulators: a U favours moments, and an order of charges or orbitals that would open a gap can be missed."]}, "run_times": {"this_property": ["r²SCAN+U single point, 74 runs (spin-polarised): from 24 s (18 atoms, 256 k-points) to 3.6 min (36 atoms, 128 k-points) on 16 vCPUs, summing to 2.0 h.", "phonopy, phonon spectrum and thermal properties from given force constants (18 atoms): 2 s on 4 vCPUs (AMD EPYC).", "phonopy, phonon density of states from given force constants (18 atoms): 2 s on 4 vCPUs (AMD EPYC).", "phonopy, phonon dispersion from given force constants (18 atoms): 1 s on 4 vCPUs (AMD EPYC).", "Together these used 31 vCPU-hours."]}}